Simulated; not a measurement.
{"molecule": "SiH2(OMe)2", "what": "How dimethoxysilane ionises, takes up an electron and breaks into ions, in the gas", "formula": "C2H8O2Si", "ligands": {"OMe": "methoxo"}, "about": "Each species is calculated as one molecule in vacuum, in its lowest form found. Molecules are chosen to fill series, and some have never been made.", "series": ["The ions of MH2(OMe)2, in the gas", "The ions of Si(OMe)2X2, in the gas", "The ions of SiH2X2, in the gas", "The ions of SiHₙ(OMe)2, in the gas", "The ions of SiH₄₋ₙ(OMe)ₙ, in the gas", "The ions of SiH2(OMe)ₙ, in the gas", "Ions by the loss of H from MH2(OMe)2, in the gas", "Ions by the loss of X from Si(OMe)2X2, in the gas", "Ions by the loss of H from SiH2X2, in the gas", "Ions by the loss of H from SiH₄₋ₙ(OMe)ₙ, in the gas", "Ions by the loss of H from SiH2(OMe)ₙ, in the gas", "Ions by the loss of OMe from MH2(OMe)2, in the gas", "Ions by the loss of OMe from Si(OMe)2X2, in the gas", "Ions by the loss of X from SiH2X2, in the gas", "Ions by the loss of OMe from SiHₙ(OMe)2, in the gas", "Ions by the loss of OMe from SiH₄₋ₙ(OMe)ₙ, in the gas"], "method": {"program": "PySCF 2.15.1, with density fitting. Our own code converges most of its orbitals, by direct minimisation, moves the atoms, and does some of its sums in a faster order.", "structures": "Relaxed in ωB97X-D3(BJ) and def2-TZVP (def2-SVP on C and H past 12 atoms), with core potentials beyond Kr, and with diffuse s and p functions for an anion. Differences of its forces gave the harmonic vibrations. Hirshfeld's charges and spins rest on spherical, spin-restricted Hartree–Fock atoms in their ground configurations, with fractional fillings.", "search": "A neutral's shapes, conformers and spins were searched with the learned potential OrbMol-v2, and then with DFT. Each ion was relaxed in its likely spins, first in def2-SVP, from the neutral's structure, from forms that the potential proposed and, with up to 8 atoms, from stretched and bent ones. It's the lowest form that any start reached, even if its bonds changed. Other isomers weren't searched for, and may lie lower.", "energies": "Differences of single points on those structures, with all electrons and scalar relativity (X2C), in x2c-TZVPPall with diffuse s, p and d functions (on H, x2c-TZVPall with a diffuse s). Each electronic state is the lowest found in ωB97X-D3(BJ), and the other methods start from it. Open shells are unrestricted, and so is a singlet where that was found to lower it. The main method is ωB97M-V, whose VV10 term is added after convergence, and B2GP-PLYP is a double hybrid. Each species has the spin that is lowest in ωB97M-V, unless all three other functionals put another lower. PBE0, and r²SCAN more so, tend to spread a hole or an extra electron too widely, which makes such ions too stable. An anion counts only if it holds its electron, in ωB97M-V and at its own structure, since the energy of one that doesn't depends on the basis.", "CCSD(T)": "On BHandHLYP's determinant of the same state, in x2c-QZVPPall with diffuse s to f functions (on H, x2c-TZVPPall with diffuse s and p). The empty orbitals are cut to the natural ones with fillings over about 10⁻⁴, and MP2 adds the rest. The valence is correlated, with the outer core of groups 1 to 12 and the filled d shell of groups 13 and 14. It isn't extrapolated to a complete basis.", "shared_terms": "Every method's value includes the same spin–orbit shift, from two-component X2C with Boettger's screening, in a split-valence basis, with 30% exact and 70% non-collinear Slater exchange, whose spin part is scaled where a transition metal's spin would otherwise change. In tests that scaling itself lowered a state by up to 0.14 eV (2% of an ionisation energy), and which states had it isn't recorded. The shift can also miss much of a degenerate level's lowering, which matters most in small radicals of heavy metals. Adiabatic values and thresholds are for 0 K, with the same unscaled zero-point energies. Vertical ones have none. An affinity is positive where the anion lies below the neutral.", "neutrals_whose_search_was_refined_in_PBE0-D3(BJ)_in_dft": ["SiH(OMe)2", "SiH2(OMe)", "OCH3"]}, "checks_against_measurements": ["On 58 measured vertical ionisation energies of main-group molecules (all closed-shell, and mostly halides, hydrides and organics), ωB97M-V is off by a mean of 0.14 eV (1.3%), which passes the limit of 3% that was set beforehand, as do its trends. It had no case like this one, so this counts as unchecked.", "On 34 measured adiabatic ionisation energies of main-group molecules (mostly small hydrides, halides and alkyls, and none of Ga, In, Sn or Zn), ωB97M-V is off by a mean of 0.16 eV (1.6%), which passes the limit of 3% that was set beforehand, as do its trends. It had no case like this one, so this counts as unchecked.", "On 16 measured thresholds of dissociative ionisation (of halomethanes, three hydrides and three carbonyls), ωB97M-V is off by a mean of 0.25 eV (2.1%), which passes the limit of 3% that was set beforehand, as do its trends. It had no case like this one, so this counts as unchecked.", "Vertical affinities and the other thresholds have no check of their own."], "check_of_the_search": "120 of these molecules, of up to 25 atoms, were drawn at random and calculated again from other starts, with twice the search. Of 63 main-group ones, 59 kept their ionisation energies and adiabatic affinity within 0.05 eV (about 0.5% of an ionisation energy), and in 1 a value changed by over 0.2 eV or only one search found the ion. Of 57 with a transition metal, 54 kept their ionisation energies and adiabatic affinity within 0.05 eV (about 0.5% of an ionisation energy), and in none a value changed by over 0.2 eV or only one search found the ion.", "check_in_a_second_code": "Psi4 1.11 repeated ωB97M-V's single points for 56 small molecules drawn at random, from its own first guess and with no search for the electronic state. Of 99 adiabatic ionisation energies and affinities, 88 agree within 0.02 eV (about 0.2% of an ionisation energy, or 1% of an affinity), and 9 differ by over 0.1 eV. In 8 of those Psi4's total energies are the higher, as they would be if it stopped in a higher state. The median difference is 0.3 meV. ", "ionisation": {"vertical_ionisation_energy": {"eV": {"ωB97M-V": 10.64, "PBE0-D3(BJ)": 10.25, "r²SCAN-D4": 9.94, "B2GP-PLYP-D3(BJ)": 10.65, "CCSD(T)": 10.87}, "agreement": "They agree on its sign, and span 0.93 eV (9% of ωB97M-V's).", "of_which_eV": {"spin–orbit": 0.0}}, "adiabatic_ionisation_energy": {"eV": {"ωB97M-V": 9.9, "PBE0-D3(BJ)": 9.72, "r²SCAN-D4": 9.58, "B2GP-PLYP-D3(BJ)": 10.01, "CCSD(T)": 10.11}, "agreement": "They agree on its sign, and span 0.53 eV (5% of ωB97M-V's).", "of_which_eV": {"zero-point": -0.1, "spin–orbit": 0.0}}, "the_ion's_relaxation_from_the_neutral's_structure_in_ωB97M-V_eV": -0.64, "the_orbital_that_is_emptied_in_ωB97M-V": {"percent_on": {"O 2p": 71, "H 1s": 20, "C 2p": 6}, "rms_radius_Å": 1.9, "without_that_electron_it_is_a": "doublet"}}, "attachment": {"notes": ["At the neutral's structure, SiH2(OMe)2⁻ isn't bound in these calculations, so no vertical affinity is given.", "No form of SiH2(OMe)2⁻ was found that holds its electron and lies less than 1 eV above SiH2(OMe)2, in ωB97X-D3(BJ) and without zero-point energy."]}, "breaking": {"a_threshold_is": "The least energy that an electron has to bring, for two parts at rest in their lowest forms. An ion can appear later than that, since no barrier or rate of breaking is calculated, and attachment happens only at the molecule's resonances, which aren't calculated either. A negative threshold means that the step gives out energy. To break a bond into neutrals or an ion pair, an electron usually has to excite the molecule first, which can take several eV more than the energy given. Only the breaks that are listed were calculated, and another, such as one within a ligand or the loss of H2 or HX, may need less.", "breaks": [{"parts": [{"species": "SiH(OMe)2", "name": "hydridodimethoxosilicon", "spins": {"SiH(OMe)2": "doublet", "SiH(OMe)2⁺": "singlet", "SiH(OMe)2⁻": "singlet"}, "in_ωB97M-V_eV": {"adiabatic ionisation energy": 6.23, "adiabatic electron affinity": 1.37}}, {"species": "H", "name": "hydrogen atom", "spins": {"H": "doublet", "H⁺": "singlet", "H⁻": "singlet"}, "in_ωB97M-V_eV": {"adiabatic ionisation energy": 13.45, "adiabatic electron affinity": 0.76}}], "thresholds": [{"bond dissociation energy at 0 K": "SiH2(OMe)2 → SiH(OMe)2 + H", "eV": {"ωB97M-V": 4.06, "PBE0-D3(BJ)": 3.81, "r²SCAN-D4": 3.81, "B2GP-PLYP-D3(BJ)": 3.94, "CCSD(T)": 4.06}, "agreement": "They agree on its sign, and span 0.25 eV (6% of ωB97M-V's).", "of_which_eV": {"zero-point": -0.27, "spin–orbit": 0.0}}, {"dissociative ionisation": "e⁻ + SiH2(OMe)2 → SiH(OMe)2⁺ + H + 2 e⁻", "eV": {"ωB97M-V": 10.29, "PBE0-D3(BJ)": 10.26, "r²SCAN-D4": 10.31, "B2GP-PLYP-D3(BJ)": 10.2, "CCSD(T)": 10.37}, "agreement": "They agree on its sign, and span 0.17 eV (2% of ωB97M-V's).", "of_which_eV": {"zero-point": -0.22, "spin–orbit": 0.0}, "dissociation_energy_of_SiH2(OMe)2⁺_into_these_in_ωB97M-V_eV": 0.39}, {"dissociative ionisation": "e⁻ + SiH2(OMe)2 → SiH(OMe)2 + H⁺ + 2 e⁻", "eV": {"ωB97M-V": 17.51, "PBE0-D3(BJ)": 17.45, "r²SCAN-D4": 17.42, "B2GP-PLYP-D3(BJ)": 17.52, "CCSD(T)": 17.66}, "agreement": "They agree on its sign, and span 0.24 eV (1% of ωB97M-V's).", "of_which_eV": {"zero-point": -0.27, "spin–orbit": 0.0}, "dissociation_energy_of_SiH2(OMe)2⁺_into_these_in_ωB97M-V_eV": 7.61}, {"dissociative attachment": "e⁻ + SiH2(OMe)2 → SiH(OMe)2⁻ + H", "eV": {"ωB97M-V": 2.68, "PBE0-D3(BJ)": 2.64, "r²SCAN-D4": 2.71, "B2GP-PLYP-D3(BJ)": 2.79, "CCSD(T)": 2.76}, "agreement": "They agree on its sign, and span 0.15 eV (6% of ωB97M-V's).", "of_which_eV": {"zero-point": -0.33, "spin–orbit": 0.0}}, {"dissociative attachment": "e⁻ + SiH2(OMe)2 → SiH(OMe)2 + H⁻", "eV": {"ωB97M-V": 3.29, "PBE0-D3(BJ)": 3.23, "r²SCAN-D4": 3.13, "B2GP-PLYP-D3(BJ)": 3.43, "CCSD(T)": 3.34}, "agreement": "They agree on its sign, and span 0.30 eV (9% of ωB97M-V's).", "of_which_eV": {"zero-point": -0.27, "spin–orbit": 0.0}}, {"ion pair": "e⁻ + SiH2(OMe)2 → SiH(OMe)2⁺ + H⁻ + e⁻", "eV": {"ωB97M-V": 9.53, "PBE0-D3(BJ)": 9.68, "r²SCAN-D4": 9.63, "B2GP-PLYP-D3(BJ)": 9.69, "CCSD(T)": 9.65}, "agreement": "They agree on its sign, and span 0.16 eV (2% of ωB97M-V's).", "of_which_eV": {"zero-point": -0.22, "spin–orbit": 0.0}}]}, {"parts": [{"species": "SiH2(OMe)", "name": "dihydrido(methoxo)silicon", "spins": {"SiH2(OMe)": "doublet", "SiH2(OMe)⁺": "singlet", "SiH2(OMe)⁻": "singlet"}, "in_ωB97M-V_eV": {"adiabatic ionisation energy": 6.89, "adiabatic electron affinity": 1.38}}, {"species": "OCH3", "name": "methoxy radical", "spins": {"OCH3": "doublet", "OCH3⁺": "singlet", "OCH3⁻": "singlet"}, "in_ωB97M-V_eV": {"adiabatic ionisation energy, to OCH3⁺ (rearranged)": 7.17, "adiabatic electron affinity": 1.46}, "notes": ["OCH3⁺ has 1 stretched or broken C–H bond (1.89 Å) and 1 new O–H contact at a bonding distance (0.98 Å).", "In the search's def2-SVP, the lowest form with the neutral's bonds is a triplet 3.5 eV higher, which may not be a minimum."]}], "thresholds": [{"bond dissociation energy at 0 K": "SiH2(OMe)2 → SiH2(OMe) + OCH3", "eV": {"ωB97M-V": 5.02, "PBE0-D3(BJ)": 4.72, "r²SCAN-D4": 4.68, "B2GP-PLYP-D3(BJ)": 5.02, "CCSD(T)": 5.11}, "agreement": "They agree on its sign, and span 0.43 eV (9% of ωB97M-V's).", "of_which_eV": {"zero-point": -0.23, "spin–orbit": 0.0}}, {"dissociative ionisation": "e⁻ + SiH2(OMe)2 → SiH2(OMe)⁺ + OCH3 + 2 e⁻", "eV": {"ωB97M-V": 11.92, "PBE0-D3(BJ)": 11.84, "r²SCAN-D4": 11.85, "B2GP-PLYP-D3(BJ)": 11.95, "CCSD(T)": 12.08}, "agreement": "They agree on its sign, and span 0.24 eV (2% of ωB97M-V's).", "of_which_eV": {"zero-point": -0.19, "spin–orbit": 0.0}, "dissociation_energy_of_SiH2(OMe)2⁺_into_these_in_ωB97M-V_eV": 2.01}, {"dissociative ionisation": "e⁻ + SiH2(OMe)2 → SiH2(OMe) + OCH3⁺ (rearranged) + 2 e⁻", "eV": {"ωB97M-V": 12.2, "PBE0-D3(BJ)": 12.09, "r²SCAN-D4": 12.12, "B2GP-PLYP-D3(BJ)": 12.19, "CCSD(T)": 12.25}, "agreement": "They agree on its sign, and span 0.16 eV (1% of ωB97M-V's).", "of_which_eV": {"zero-point": -0.12, "spin–orbit": 0.0}, "dissociation_energy_of_SiH2(OMe)2⁺_into_these_in_ωB97M-V_eV": 2.3}, {"dissociative attachment": "e⁻ + SiH2(OMe)2 → SiH2(OMe)⁻ + OCH3", "eV": {"ωB97M-V": 3.64, "PBE0-D3(BJ)": 3.51, "r²SCAN-D4": 3.52, "B2GP-PLYP-D3(BJ)": 3.85, "CCSD(T)": 3.8}, "agreement": "They agree on its sign, and span 0.34 eV (9% of ωB97M-V's).", "of_which_eV": {"zero-point": -0.29, "spin–orbit": 0.0}}, {"dissociative attachment": "e⁻ + SiH2(OMe)2 → SiH2(OMe) + OCH3⁻", "eV": {"ωB97M-V": 3.56, "PBE0-D3(BJ)": 3.35, "r²SCAN-D4": 3.29, "B2GP-PLYP-D3(BJ)": 3.52, "CCSD(T)": 3.57}, "agreement": "They agree on its sign, and span 0.28 eV (8% of ωB97M-V's).", "of_which_eV": {"zero-point": -0.26, "spin–orbit": 0.0}}, {"ion pair": "e⁻ + SiH2(OMe)2 → SiH2(OMe)⁺ + OCH3⁻ + e⁻", "eV": {"ωB97M-V": 10.45, "PBE0-D3(BJ)": 10.47, "r²SCAN-D4": 10.46, "B2GP-PLYP-D3(BJ)": 10.45, "CCSD(T)": 10.54}, "agreement": "They agree on its sign, and span 0.09 eV (1% of ωB97M-V's).", "of_which_eV": {"zero-point": -0.22, "spin–orbit": 0.0}}]}], "notes": ["In ωB97M-V the lowest dissociative ionisation here is e⁻ + SiH2(OMe)2 → SiH(OMe)2⁺ + H + 2 e⁻, at 10.29 eV. It's the lowest in the other methods too.", "In ωB97M-V the lowest dissociative attachment here is e⁻ + SiH2(OMe)2 → SiH(OMe)2⁻ + H, at 2.68 eV. It's the lowest in the other methods too."]}, "structures": [{"species": "SiH2(OMe)2", "spin": "singlet", "starts_relaxed": {"by the learned potential": 32, "by DFT": 2}, "in_ωB97X-D3(BJ)": {"parts": [{"part": "Si", "count": 1, "Hirshfeld_charge_e": 0.44}, {"part": "H", "count": 2, "distances_Å": {"Si–H": 1.482}, "Hirshfeld_charge_e": -0.08}, {"part": "OMe", "count": 2, "distances_Å": {"Si–O": 1.64}, "Hirshfeld_charge_e": -0.14}], "angles_degrees": {"H–Si–H": [113], "H–Si–O": [105, 111], "O–Si–O": [113]}, "zero_point_energy_eV": 2.808, "atoms_Å": "Si 0.000 0.000 0.000; H 0.074 1.424 -0.407; H -1.387 -0.497 0.160; C 0.843 -2.234 -1.200; O 0.774 -0.817 -1.193; H 1.522 -2.604 -0.413; H -0.152 -2.688 -1.046; H 1.228 -2.560 -2.179; C 2.021 0.215 1.735; O 0.697 -0.219 1.469; H 2.174 1.262 1.417; H 2.760 -0.419 1.215; H 2.199 0.148 2.819"}}, {"species": "SiH2(OMe)2⁺", "spin": "doublet", "⟨S²⟩_in_ωB97M-V": 0.75, "starts_relaxed": {"by the learned potential": 28, "by DFT": 3}, "in_ωB97X-D3(BJ)": {"parts": [{"part": "Si", "count": 1, "Hirshfeld_charge_e": 0.59, "Hirshfeld_spin": 0.04}, {"part": "H", "count": 2, "distances_Å": {"Si–H": 1.476}, "Hirshfeld_charge_e": -0.01, "Hirshfeld_spin": 0.03}, {"part": "OMe", "count": 1, "distances_Å": {"Si–O": 1.787}, "Hirshfeld_charge_e": 0.45, "Hirshfeld_spin": 0.88}, {"part": "OMe", "count": 1, "distances_Å": {"Si–O": 1.588}, "Hirshfeld_charge_e": -0.01, "Hirshfeld_spin": 0.0}], "angles_degrees": {"H–Si–H": [118], "H–Si–O": [95, 99, 114, 117], "O–Si–O": [108]}, "zero_point_energy_eV": 2.709, "atoms_Å": "Si 0.000 0.000 0.000; H 0.610 1.201 -0.604; H -1.403 0.086 0.448; C -0.016 -2.228 -1.759; O -0.358 -0.920 -1.490; H 0.611 -2.694 -0.988; H -0.976 -2.773 -1.934; H 0.433 -2.236 -2.780; C 2.309 -0.775 1.320; O 0.926 -0.896 0.929; H 2.833 -1.696 1.030; H 2.347 -0.658 2.411; H 2.780 0.093 0.833"}}], "run_times": ["search over shapes, conformers and spins, with the learned potential OrbMol-v2 (13 atoms): 24 s on 4 vCPUs (AMD EPYC).", "ωB97X-D3(BJ) relaxations of a neutral species, with its vibrations, and its single points in four functionals and with spin–orbit coupling, and its ions at that structure, its Hartree–Fock orbitals and its dipole in small fields, in PySCF, 5 runs (1 to 13 atoms): 6 to 761 s each on 4 vCPUs (AMD EPYC).", "CCSD(T) in a quadruple-zeta basis, in PySCF, 9 runs (12 to 13 atoms): 103 to 960 s each on 8 vCPUs (AMD EPYC, Intel Xeon).", "search over the ions' shapes, conformers and spins, with the learned potential OrbMol-v2, 4 runs (5 to 13 atoms): 34 to 83 s each on 4 vCPUs (AMD EPYC).", "ωB97X-D3(BJ) relaxations of a cation, with its vibrations, and its single points in four functionals and with spin–orbit coupling, in PySCF, 5 runs (1 to 13 atoms): 4 to 651 s each on 4 vCPUs (AMD EPYC).", "ωB97X-D3(BJ) relaxations of an anion, in PySCF (13 atoms): 267 s on 4 vCPUs (AMD EPYC).", "ωB97X-D3(BJ) relaxations of an anion, with its vibrations, and its single points in four functionals and with spin–orbit coupling, in PySCF, 4 runs (1 to 12 atoms): 4 to 973 s each on 4 vCPUs (AMD EPYC).", "CCSD(T) in a quadruple-zeta basis, in PySCF, 9 runs (1 to 8 atoms): 4 to 170 s each on 4 vCPUs (AMD EPYC)."]}